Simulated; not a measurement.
{"formula": "AgInSe2", "space_group": "R-3m", "property": "phonon spectrum", "method": {"name": "harmonic phonons by finite displacements in r²SCAN", "program": "The DFT code for the forces and phonopy 4.13 for the interpolation, with our own scripts for the force constants and sums", "known_error": "In our tests on crystals that r²SCAN makes metals without moments, the entropy at 298 K was typically 2% from the measured one and at worst 13% too low (13 crystals), the highest optical frequency at Γ, without any longitudinal shift, typically 4% and at worst 14% (14), and the zone's boundary wasn't tested."}, "notes": ["The force constants are from frozen waves at 8 distinct wavevectors, on a superlattice that is at least 15 Å across. The softest waves were calculated again with more k-points.", "The electrons are smeared by 0.15 eV, which weakens any anomaly that comes from the Fermi surface.", "The sums over the modes are given whether or not the crystal survives to each temperature, and leave out anharmonicity, thermal expansion and the electrons' part.", "The k-points can move a metal's low modes far: in our tests a denser mesh raised one by half in one metal, and made a large imaginary one real in another.", "An instability that the Fermi surface causes between the calculated wavevectors could be missed, as could a weak one to a uniform strain.", "The Debye temperature is that of a Debye spectrum with the same mean frequency, and can lie far from the usual one, which rests on the sound waves.", "Wavevectors q are in the reciprocal axes of the conventional cell.", "The remaining notes are on the crystal's structure and ground state.", "A real form can lie above another if it is made at high pressure or temperature. DFT can also misrank two forms, as r²SCAN puts rutile above anatase, and hcp Co above bcc.", "r²SCAN puts Cu's and Ag's filled d levels too high, so such a compound's gap is typically 0.6 to 1.1 eV too narrow, and can close."], "caution": "Some of these results are doubtful; see the notes after them.", "structure": {"cell": {"a": 3.964, "c": 19.891}, "sites": [["Ag", "3a", 0, 0, 0], ["In", "3b", 0, 0, 0.5], ["Se", "6c", 0, 0, 0.2464]], "relaxed_in": "r²SCAN", "starting_structure": "a calculated one from the Materials Project"}, "values": {"has_imaginary_modes": false, "highest_frequency_cm-1": 202, "optical_frequencies_at_gamma_cm-1": [42, 42, 66, 66, 91, 116, 116, 160, 175], "frequencies_at_zone_boundary_cm-1": {"q = (0, 1/2, 1)": [24, 43, 44, 63, 74, 78, 81, 121, 137, 160, 162, 174], "q = (0, 0, 3/2)": [28, 28, 53, 53, 76, 85, 87, 87, 108, 108, 153, 202], "q = (1/2, 0, 1/2)": [55, 65, 67, 72, 74, 98, 111, 120, 127, 156, 157, 168]}, "dispersion_cm-1": {"(ζ, 0, 0)": {"ζ = 0": [0, 0, 0, 42, 42, 65, 65, 91, 116, 116, 160, 175], "ζ = 3/8*": [54, 54, 62, 67, 77, 93, 108, 115, 120, 152, 161, 180], "ζ = 3/4": [33, 36, 50, 58, 75, 86, 99, 127, 141, 146, 156, 162], "ζ = 9/8*": [33, 37, 53, 59, 66, 87, 88, 97, 109, 137, 151, 186], "ζ = 3/2": [24, 43, 44, 63, 74, 78, 81, 121, 137, 160, 162, 174]}, "(ζ, ζ, 0)": {"ζ = 0": [0, 0, 0, 42, 42, 65, 65, 91, 116, 116, 160, 175], "ζ = 1/6*": [39, 52, 55, 67, 89, 96, 99, 106, 140, 150, 151, 174], "ζ = 1/4": [47, 52, 66, 70, 79, 96, 113, 127, 144, 153, 160, 165], "ζ = 1/3*": [53, 54, 69, 72, 98, 99, 114, 120, 138, 148, 163, 167], "ζ = 1/2": [24, 43, 44, 63, 74, 78, 81, 121, 137, 160, 162, 174]}, "(0, 0, ζ)": {"ζ = 0": [0, 0, 0, 42, 42, 65, 65, 91, 116, 116, 160, 175], "ζ = 3/8*": [1, 1, 24, 47, 47, 67, 67, 93, 115, 115, 156, 182], "ζ = 3/4*": [14, 14, 47, 52, 52, 73, 73, 94, 113, 113, 152, 192], "ζ = 9/8*": [24, 24, 53, 53, 65, 82, 82, 91, 110, 110, 152, 199], "ζ = 3/2": [28, 28, 53, 53, 76, 85, 87, 87, 108, 108, 153, 202]}}, "density_of_states": {"bin_width_cm-1": 20, "percent_of_modes": [0, 4, 17, 17, 13, 13, 9, 14, 10, 1, 0]}, "mean_frequency_cm-1": 101, "mean_frequency_by_element_cm-1": {"Ag": 65, "In": 105, "Se": 117}, "debye_temperature_of_the_mean_frequency_K": 194, "widest_gap_cm-1": 0, "zero_point_energy_meV_per_atom": 18.8, "vibrational_free_energy_meV_per_atom": {"50 K": 17, "100 K": 10, "200 K": -20, "298 K": -62, "600 K": -235, "1000 K": -525}, "vibrational_entropy_J_per_K_mol_atoms": {"50 K": 8.5, "100 K": 20.5, "200 K": 36.1, "298 K": 45.7, "600 K": 62.9, "1000 K": 75.6}, "isochoric_heat_capacity_J_per_K_mol_atoms": {"50 K": 13.4, "100 K": 20.6, "200 K": 23.7, "298 K": 24.4, "600 K": 24.8, "1000 K": 24.9}, "isochoric_specific_heat_at_298_K_J_per_g_K": 0.256, "mean_on_site_force_constant_N_per_m": {"Ag": 30, "In": 87, "Se": 71}, "rms_displacement_along_one_axis_at_298_K_Å": null, "rms_displacement_along_one_axis_at_0_K_Å": null, "rms_displacement_by_axis_at_298_K_Å": null}, "measured": ["Measured on AgInSe2 (chalcopyrite, I-42d): Debye temperature 138 K (single crystal).", "Measured on AgInSe2 (I-42d): highest zone-centre phonon 219 cm⁻¹ (single crystal, polarised far-infrared reflectivity at room temperature)."], "ground_state": {"method": "r²SCAN", "program": "dft", "energy_above_hull_meV_per_atom": 66, "magnetic_order": "none"}, "notes_on_the_results": {"notes": ["No mode is imaginary at the wavevectors that were calculated. Between them the interpolation dips to 6i cm⁻¹ in a few modes, which is probably its own error.", "The zone's boundary is listed only where a wave doubles the cell. The softest mode there has 100% of its kinetic energy on Se, and moves the atoms mostly perpendicular to c. Se moves furthest.", "The spectrum has no gap wider than 6 cm⁻¹.", "The displacements are unsettled and may be far off, and the sums at 50 to 200 K are less sure than the rest, since they rest on the longest waves, which the interpolation makes too soft.", "It's calculated as a metal, without LO–TO splitting, so if the real crystal has a gap, the top of each band of modes may be too low.", "The dispersion's lines are in the reciprocal axes of the conventional cell, and run from Γ up to the wave that doubles the primitive cell. A point with * is interpolated, which is least sure for the lowest branches, and can make a real mode imaginary. Here the interpolation may well make the lowest modes too soft.", "The remaining notes are on the crystal's structure and ground state.", "The crystal lies 66 meV per atom above another structure of this formula, a measured one (COD 1509409) in space group I-42d."]}, "run_times": {"this_property": ["r²SCAN single point (4 atoms, 2,048 k-points): 31 s on 4 vCPUs (AMD EPYC).", "r²SCAN single point, 42 runs: from 18 s (4 atoms, 6,272 k-points) to 2.8 min (16 atoms, 512 k-points) on 16 vCPUs (AMD EPYC), summing to 71 min.", "phonopy, phonon spectrum and thermal properties from given force constants (4 atoms): 1 s on 4 vCPUs (AMD EPYC).", "phonopy, phonon density of states from given force constants (4 atoms): 2 s on 4 vCPUs (AMD EPYC).", "phonopy, phonon dispersion from given force constants (4 atoms): 2 s on 4 vCPUs (AMD EPYC).", "Together these used 19 vCPU-hours."]}}